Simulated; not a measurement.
{"formula": "K3Sc(BO3)2", "space_group": "P-3m1", "property": "spin–orbit splittings at the band edges", "method": {"name": "r²SCAN with spin–orbit coupling", "program": "dft", "known_error": "In our tests on 11 semiconductors with no atom heavier than tellurium, r²SCAN's split-off energies were typically 5% under the measured ones (in Carrier and Wei, arXiv:cond-mat/0403409), while its gaps are usually too narrow, and its spin splittings have had only one test against measurement (Sakano et al., arXiv:1205.3005)."}, "notes": ["The bands, and so the gap, were made self-consistent with spin–orbit coupling, with no atom moved.", "The crystal has an inversion, which with time reversal keeps every level twofold, so no band's spins are split.", "The remaining notes are on the crystal's structure and ground state.", "The gap in r²SCAN is typically 20 to 30% too narrow, by our tests."], "structure": {"cell": {"a": 5.372, "c": 6.667}, "sites": [["K", "1a", 0, 0, 0], ["K", "2d", "1/3", "2/3", 0.2574], ["Sc", "1b", 0, 0, 0.5], ["B", "2d", "1/3", "2/3", 0.6889], ["O", "6i", 0.1846, 0.8154, 0.6891]], "relaxed_in": "r²SCAN", "starting_structure": "a calculated one from the Alexandria database"}, "values": {"r²SCAN_gap_without_the_coupling_eV": 3.38, "r²SCAN_gap_with_the_coupling_eV": 3.38, "valence_top_at": "Γ", "conduction_bottom_at": "Γ", "valence_spin_splitting_meV": 0, "valence_spin_splitting_coefficient_α_eV_Å": 0, "conduction_spin_splitting_meV": 0, "conduction_spin_splitting_coefficient_α_eV_Å": 0}, "ground_state": {"method": "r²SCAN", "program": "dft", "energy_above_hull_meV_per_atom": 0, "magnetic_order": "none"}, "notes_on_the_results": {"notes": ["Without the coupling, neither edge is a threefold level that lies clear of the other bands, so no split-off energy is given."]}, "run_times": {"this_property": ["r²SCAN+SOC single point with band energies (12 atoms, 72 k-points, with a search for the band edges over many further k-points): 4 s on 16 vCPUs (AMD EPYC)."]}}